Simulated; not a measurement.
{"formula": "Ba2AgO2Cl2", "space_group": "I4/mmm", "property": "plasma frequency and Fermi velocity", "method": {"name": "r²SCAN", "program": "The DFT code and BoltzTraP2 26.3.1", "known_error": "In our tests on 28 metals, its plasma frequencies missed the measured ones by 13% in the median and were mostly too high, most of all in the magnets Fe and FeSn, at 1.7 and 2.6 times the measured."}, "notes": ["BoltzTraP2 interpolated the bands from 335 irreducible k-points. The sums over the Fermi surface are at 300 K, without spin–orbit coupling. The plasma frequency is Drude's, unscreened. All electrons are taken to have one mean free path λ, which isn't calculated. Correlations that make electrons heavier are left out."], "caution": "Some of these results are doubtful; see the notes after them.", "structure": {"cell": {"a": 4.291, "c": 16.306}, "sites": [["Ag", "2a", 0, 0, 0], ["Ba", "4e", 0, 0, 0.3888], ["O", "4c", 0, 0.5, 0], ["Cl", "4e", 0, 0, 0.1855]], "relaxed_in": "r²SCAN", "starting_structure": "a calculated one, made by putting other elements into a structure from the Materials Project or the Crystallography Open Database and relaxing it with the learned potential PET-OMat"}, "values": {"plasma_frequency_eV": 2.63, "rms_fermi_velocity_1e5_m_per_s": 7.58, "resistivity_times_mean_free_path_1e-16_ohm_m2": 54.0, "lowest_plasma_frequency_eV": 0.05, "highest_plasma_frequency_eV": 3.22, "resistivity_times_mean_free_path_along_best_axis_1e-16_ohm_m2": 36.0, "resistivity_times_mean_free_path_along_worst_axis_1e-16_ohm_m2": null}, "ground_state": {"method": "r²SCAN", "program": "dft", "energy_above_hull_meV_per_atom": 0, "magnetic_order": "none"}, "notes_on_the_results": {"notes": ["The plasma frequency is 3.22 eV in the ab plane and 0.05 along c, with a root mean square of 2.63. On their own k-mesh, these sums have 0.099 states per eV and atom at the Fermi level.", "The resistivity times λ is 36.0 × 10⁻¹⁶ Ω m² in the ab plane and over 100000 along c, with a harmonic mean of 54.0. A product of over 999 isn't given as a value, since it is only rough, and the k-mesh's noise can make it far too low.", "A plasma frequency under 0.2 eV may be mostly the k-mesh's noise.", "The remaining notes are on the crystal's structure and ground state.", "By the formula's charges, there are holes on its Ag or its anions, which r²SCAN may spread too far. So the real crystal may have moments or a gap, as most other salts with such holes do in our calculations."]}, "run_times": {"this_property": ["r²SCAN single point with band energies, 2 runs (7 atoms, 400 k-points): 12 s (bands at 60 k-points) and 18 s (bands at 157 k-points) on 4 vCPUs (Intel Xeon).", "r²SCAN single point with band energies, 3 runs (7 atoms, 400 k-points): from 4 s to 11 s (both of those: bands at 320 k-points) on 16 vCPUs, summing to 21 s.", "BoltzTraP2, band interpolation and Boltzmann transport, 3 runs (7 atoms, 1 band): from 2 s (60 irreducible k-points) to 3 s (335 irreducible k-points) on 4 vCPUs (AMD EPYC), summing to 7 s.", "Together these used 8.1 vCPU-minutes."]}}